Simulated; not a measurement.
{"formula": "CuAsO4", "space_group": "C2/m", "property": "electronic permittivity and Born charges", "method": {"name": "HSE06 perturbation theory, with the ions held, on the structure from r²SCAN+rVV10", "program": "dft", "known_error": "In our tests of HSE06 on 19 crystals without moments, the electronic permittivity was typically 2% from the measured one, and at worst 35% too low."}, "notes": ["The indices and the reflectance, at normal incidence, hold well below the gap and above the vibrations, and the polarisability is by Clausius and Mossotti's relation. A single permittivity is a mean over directions, and the single index and the reflectance follow from the mean electronic permittivity. The principal indices are listed lowest first, and the birefringence is their spread.", "Tensors have x along a and y in the plane of a and b, and a Born tensor is that of the atom at its site's listed position, with a row for each direction of the field. An element's sites are numbered in the structure's order.", "The structure's stability wasn't tested in HSE06.", "The remaining notes are on the crystal's structure and ground state.", "In our tests on oxides and fluorides of Cu or Ag that is beyond divalent, the gap in r²SCAN+rVV10 was typically 45 to 65% narrower than HSE06's, which may itself be too wide."], "caution": "Some of these results are doubtful; see the notes after them.", "values": {"electronic_permittivity": 5.55, "refractive_index": 2.36, "principal_refractive_indices": [1.692, 2.44, 2.799], "birefringence": 1.107, "reflectance_below_the_gap": 0.163, "electronic_polarisability_Å3_per_formula_unit": 9.03, "electronic_permittivity_tensor": [[4.15, 0, -1.52], [0, 7.84, 0], [-1.52, 0, 4.67]], "born_charges_e": [{"site": "Cu", "mean": 2.36, "tensor": [[1.43, 0, 0.08], [0, 4.33, 0], [-0.28, 0, 1.32]]}, {"site": "As", "mean": 4.71, "tensor": [[3.01, 0, -2.48], [0, 5.14, 0], [-0.61, 0, 6.0]]}, {"site": "O1", "mean": -1.91, "tensor": [[-1.38, 0, 0.42], [0, -2.65, 0], [-0.06, 0, -1.71]]}, {"site": "O2", "mean": -1.62, "tensor": [[-0.83, 0, 0.78], [0, -2.08, 0], [0.5, 0, -1.95]]}]}, "structure": {"cell": {"a": 9.242, "b": 2.711, "c": 5.917, "beta": 122.2}, "sites": [["Cu", "2a", 0, 0, 0], ["As", "2d", 0, 0.5, 0.5], ["O", "4i", 0.1514, 0, 0.586], ["O", "4i", 0.4394, 0, 0.1384]], "relaxed_in": "r²SCAN+rVV10", "starting_structure": "a calculated one from the Alexandria database"}, "ground_state": {"method": "r²SCAN+rVV10", "program": "dft", "energy_above_hull_meV_per_atom": 95, "magnetic_order": "none"}, "notes_on_the_results": {"notes": ["Light that passes straight through the layers has indices of 2.415 and 2.799, which differ by 0.385.", "Where the gap without exact exchange is narrow or closed, as it is here, HSE06's electronic permittivity can be far off.", "The remaining notes are on the crystal's structure and ground state.", "Another structure of this formula, one built by analogy with a form of AuAsO₄, in space group C2/c, lies 16 meV per atom below the crystal."]}, "run_times": {"this_property": ["HSE06 single point (6 atoms, 135 k-points): 12 s on 16 vCPUs (Intel Xeon).", "HSE06 DFPT permittivity and Born charges with their ground state (6 atoms, 135 k-points, further k-points of its own for the field's response): 47 s on 16 vCPUs (Intel Xeon).", "Together these used 16 vCPU-minutes."]}}